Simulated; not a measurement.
{"formula": "Hf2NbZn", "space_group": "P4/mmm", "property": "optical response and colour of a metal", "method": {"name": "r²SCAN", "program": "dft", "known_error": "In our tests on 21 metals, its reflectance near 633 nm missed the measured one by 4 percentage points in the median, but by 19 to 28 in copper, TiN and AuAl₂, and in an earlier test by 38 in VN."}, "notes": ["The spectrum is that of independent particles, without local fields or spin–orbit coupling. The free electrons' damping isn't calculated, but taken as 0.1 eV. The transitions between bands are smeared by 0.1 eV, and their lifetimes, which would smooth peaks and dips, are left out.", "A reflectance is a flat surface's at normal incidence, and the colour is that of its mirror reflection in daylight. They and ε are means over polarisations. The film is free-standing and has that mean ε, and the sunlight is AM1.5G. The sphere is far smaller than the wavelength, and a value for a range is a mean over photon energy.", "The lowest plasmon is taken as the first energy at which ε₁ rises through zero with an ε₂ under 2, or under 5 if that zero is sharp. The strongest peak of energy loss can lie far higher."], "values": {"unscreened_plasma_energy_of_free_electrons_eV": 4.3, "least_unscreened_plasma_energy_over_polarisations_eV": 3.96, "polarisation_of_plasmon_and_onset": "along c", "lowest_plasmon_eV": 6.89, "interband_onset_eV": null, "reflectance_percent": {"450 nm": 57, "550 nm": 56, "633 nm": 56, "650 nm": 57}, "permittivity_at_633_nm": {"ε1": -1.3, "ε2": 21}, "interband_ε2": {"0.5 eV": 60, "0.75 eV": 51, "1 eV": 44, "1.25 eV": 38, "1.5 eV": 31, "2 eV": 21, "3 eV": 14, "5 eV": 8.5}, "plasmonic_quality_−ε1/ε2_at_633_nm": 0.06, "colour_CIELAB": {"L*": 79, "a*": 1, "b*": 0, "C*": 1}, "sunlight_absorbed_by_an_opaque_piece_percent": 39, "daylight_through_a_10_nm_film_percent": 21, "width_of_hyperbolic_range_eV": 0.0, "absorption_of_a_small_sphere_in_water_um2_per_um3": {"400 to 700 nm": 14, "700 to 1350 nm": 4.3}, "mean_interband_ε2_from_800_to_2500_nm": 44}, "structure": {"cell": {"a": 4.307, "c": 4.054}, "sites": [["Hf", "2e", 0, 0.5, 0.5], ["Nb", "1a", 0, 0, 0], ["Zn", "1c", 0.5, 0.5, 0]], "relaxed_in": "r²SCAN", "starting_structure": "a calculated one from the Alexandria database"}, "ground_state": {"method": "r²SCAN", "program": "dft", "energy_above_hull_meV_per_atom": 93, "magnetic_order": "none"}, "notes_on_the_results": {"notes": ["The free electrons' plasma energy is 4.30 eV (4.0 across c and 4.9 along c). The plasmon is given for light polarised along c, where the crystal conducts best. That polarisation's ε₁ first rises through zero at 3.29 eV, but with an ε₂ of 10 that is too damped to count as a plasmon. The lowest zero that is sharp, or has little loss, is the plasmon at 6.89 eV. By axis, the lowest plasmons are: none under 8 eV (a zero at 1.92 eV is too damped) across c and 6.89 eV (a zero at 3.29 eV is too damped) along c.", "For light polarised along c, the ε₂ of the transitions between bands is already over 1 at 0.3 eV, the lowest energy that is looked at, so no onset is given. A clear window, in which it stays under 1 just above the plasmon, is looked for only where the plasmon lies under 5 eV.", "At 633 nm, by axis, ε is 0.61 + 22i across c and −5.2 + 19i along c. Depending on the polarisation, it reflects 55% across c and 59% along c, a contrast of 4 points.", "The absorption of a small sphere of it in water has no strong, clear peak between 0.5 and 5 eV, but rises to 63 μm² per μm³ by 5 eV. The sphere's plasmon needs ε₁ near −3.5 and a small ε₂.", "From 3.29 eV to 3.88 eV, ε₁ is negative for one polarisation and positive for another, and that is the widest of several such stretches. But to count as hyperbolic it has to be larger in size than ε₂ in both, and no such range is 0.05 eV wide. Within that stretch it comes nearest at 3.76 eV, where ε is −4.9 + 12i across c and 1.2 + 13i along c."]}, "run_times": {"this_property": ["r²SCAN single point with independent-particle optics (4 atoms, 768 k-points, 384-point k-mesh for the optics, 78 bands, k·p interpolation between the k-points): 38 s on 4 vCPUs (AMD EPYC)."]}}